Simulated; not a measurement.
{"formula": "Y5Si3", "space_group": "P6_3/mcm", "property": "relaxed structure and ground state", "method": {"name": "r²SCANh", "program": "dft", "in_general": "The crystal is relaxed with density functional theory in a plane-wave PAW code, using r²SCANh, a hybrid of r²SCAN with a tenth of exact exchange, with spin. DFT starts from a learned potential's guess (PET-MAD or PET-OMat) where that lies near the starting structure, and from the starting structure too where the guess goes far. A few collinear magnetic orders are tried wherever a moment survives, and the relaxation keeps the starting symmetry unless such an order lowers it. All this is at 0 K, for perfectly ordered crystals, without zero-point energy, spin–orbit coupling, a Hubbard U or long-range dispersion forces. Here r²SCAN relaxes each crystal first and searches its magnetic orders. r²SCANh then relaxes it again on a coarser k-mesh, and its energy is corrected to the usual mesh by the change that r²SCAN shows between the two. That leaves an error of about 2 meV per atom in an insulator, and up to 20 in a metal. Where both functionals give a crystal no moments and a gap of over 0.15 eV, and r²SCAN shows that the coarser mesh displaces its structure, that is corrected in the same way."}, "notes": ["r²SCANh began from r²SCAN's result, and ran on a coarser k-mesh. Its energy is corrected to the usual mesh by the change that r²SCAN shows between the two, which in a metal leaves it uncertain by 5 to 20 meV per atom."], "structure": {"cell": {"a": 8.454, "c": 6.394}, "sites": [["Y", "4d", "1/3", "2/3", 0], ["Y", "6g", 0.2436, 0, 0.25], ["Si", "6g", 0.6069, 0, 0.25]], "relaxed_in": "r²SCANh", "starting_structure": "a calculated one from the Materials Project", "before_relaxation": {"space_group": "P6_3/mcm", "cell": {"a": 8.453, "c": 6.401}, "sites": [["Y", "4d", "1/3", "2/3", 0], ["Y", "6g", 0.2434, 0, 0.25], ["Si", "6g", 0.6061, 0, 0.25]]}}, "values": {"volume_Å3_per_atom": 24.73, "density_g_per_cm3": 4.44, "formation_energy_eV_per_atom": -0.797, "band_gap_eV": 0.0, "magnetic_order": "none"}, "notes_on_the_results": {"notes": ["Relaxed Y₅Si₃: space group P6_3/mcm, 16 atoms in the primitive cell, 24.73 Å³ per atom, 4.44 g/cm³", "Neighbours: Y1 has 6 Si at 3.05 Å and 8 Y (2 at 3.20 and 6 at 3.63 Å). Y2 has 5 Si (2 at 2.91, 1 at 3.07 and 2 at 3.44 Å) and 6 Y (2 at 3.57 and 4 at 3.63 Å). Si has 9 Y at 2.91 to 3.44 Å. The shortest Si–Si distance is 3.67 Å.", "Formation energy: −0.797 eV per atom, from hcp Y (space group P6_3/mmc, ferromagnetic in the lowest state that our search found in r²SCANh, unlike the real metal; the moments lower it by about 75 meV per atom) and Si (space group Fd-3m).", "Magnetism: no moments. No lower state with moments came from a search in r²SCAN.", "r²SCAN had relaxed the crystal to 24.76 Å³ per atom.", "Band gap (r²SCANh): none, so it is a metal."]}, "run_times": {"this_calculation": ["r²SCAN single point, 13 runs: from 6 s (16 atoms, 36 k-points) to 2.8 min (32 atoms, 75 k-points, spin-polarised, light settings) on 4 vCPUs, summing to 9.5 min.", "r²SCAN relaxation (16 atoms, 150 k-points, 4 steps): 59 s on 4 vCPUs (AMD EPYC 7R43).", "r²SCANh relaxation (16 atoms, 36 k-points, 4 steps): 4.0 min on 16 vCPUs (AMD EPYC).", "Together these used 1.8 vCPU-hours."]}}